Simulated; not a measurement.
{"formula": "Ba3In2P4", "space_group": "C2/c", "property": "point defect", "of": {"defect": "P vacancy", "site": ["P", "8f", 0.1581, 0.0854, 0.568]}, "method": {"name": "r²SCAN+rVV10 supercell at one k-point, searched from several starting structures in PBEsol, corrected for its size, and set against HSE06's band edges", "program": "VASP 6.6.1, with our DFT code for the band edges and the permittivity, and pydefect 0.10.1 for the correction", "known_error": "Seven anion vacancies' levels were 0.6 eV from measured ones on average; formation energies were 0.5 eV off for Schottky and Frenkel pairs, nearly all in halides, and a like calculation of neutral oxygen vacancies was 0.8 eV off."}, "notes": ["Charges from +3 to −1 were calculated, in a supercell of 54 atoms whose images lie 10.9 Å apart. There, at one mean-value k-point, away from Γ, VASP relaxed twelve defect structures with PBEsol, and then, with r²SCAN+rVV10, the best at each charge that the defect held. A relaxation stops, often at its first step in the second functional, once it is predicted to gain under 4 meV more in the first or 8 meV in the second, and that gain is counted. One that runs out of steps may have up to 50 meV left. The size correction (after Kumagai and Oba) uses a static permittivity of 16 to 21 by axis. Of two sites it is on the one that is lowest at a charge of +3, by 0.25 eV in PBEsol. Its other charges were started only there, and on another site its levels may differ.", "The remaining notes are on the crystal's structure and ground state.", "The gap in r²SCAN+rVV10 is typically 20 to 30% too narrow, by our tests."], "caution": "Some of these results are doubtful; see the notes after them.", "values": {"host_band_gap_eV": 1.82, "stable_charges": [3, 2, 1, 0, -1], "transition_levels": [{"charges": "+3/+2", "above_valence_band_eV": 0.02, "below_conduction_band_eV": 1.8}, {"charges": "+2/+1", "above_valence_band_eV": 0.05, "below_conduction_band_eV": 1.77}, {"charges": "+1/0", "above_valence_band_eV": 0.94, "below_conduction_band_eV": 0.88}, {"charges": "0/-1", "above_valence_band_eV": 1.05, "below_conduction_band_eV": 0.77}], "formation_energy_with_fermi_level_at_valence_band_top_eV": {"+3": 0.33, "+2": 0.35, "+1": 0.4, "0": 1.34, "-1": 2.39}, "formation_energy_with_fermi_level_in_mid_gap_eV": 1.31, "growth_for_these_energies": {"favours_the_defect": "most", "chemical_potentials_from_elements_at_0_K_eV": {"P": -0.83}, "in_equilibrium_with": ["solid Ba₃InP₃ (structure by analogy)", "solid BaInP from Alexandria"]}, "opposite_growth": {"chemical_potentials_from_elements_at_0_K_eV": {"P": -0.35}, "in_equilibrium_with": ["solid BaIn₂P₂ from the Materials Project", "solid BaP₂ from the Materials Project"], "adds_to_formation_energy_eV": 0.47}, "unpaired_electrons": {"+3": 0, "+2": 1, "+1": 0, "0": 1, "-1": 0}, "capture_of_a_carrier": {"charge_before": 0, "captures": "hole", "zero_phonon_line_eV": 0.94, "relaxation_energy_eV": 0.35, "mean_phonon_energy_meV": 22, "huang_rhys_factor": 16.1, "classical_barrier_to_nonradiative_capture_eV": 0.25, "emission_peak_if_radiative_eV": 0.59, "emission_width_at_300_K_eV": 0.33}}, "structure": {"cell": {"a": 14.012, "b": 10.871, "c": 7.07, "beta": 90.14}, "sites": [["Ba", "4e", 0, 0.0989, 0.25], ["Ba", "8f", 0.1225, 0.3705, 0.5438], ["In", "8f", 0.2037, 0.1224, 0.9158], ["P", "8f", 0.1162, 0.3253, 0.027], ["P", "8f", 0.1581, 0.0854, 0.568]], "relaxed_in": "r²SCAN+rVV10", "starting_structure": "a calculated one from the Materials Project"}, "ground_state": {"method": "r²SCAN+rVV10", "program": "our DFT code", "energy_above_hull_meV_per_atom": 0, "magnetic_order": "none"}, "notes_on_the_results": {"notes": ["Aligned by the mean electrostatic potential, HSE06's valence-band top lies 0.22 eV below r²SCAN+rVV10's, and its conduction-band bottom 0.18 eV above r²SCAN+rVV10's, whose gap is 1.42 eV with the supercell's settings. Unless it is said below, a deep level stays put while those edges move, so its depth changes by that edge's shift.", "At a charge of +3, its 2 nearest In (at first 2.58 Å away) move about 0.45 Å outwards. At a charge of +2, with one unpaired electron and 42% of the atoms' spin on one In and two P, its 2 nearest In (at first 2.58 Å away) move about 0.1 Å outwards. At a charge of +1, its 2 nearest In (at first 2.58 Å away) move about 0.3 Å inwards. At a charge of 0, with one unpaired electron and 61% of the atoms' spin on two In and two P, its 2 nearest In (at first 2.58 Å away) move about 0.3 Å inwards. At a charge of −1, its 2 nearest In (at first 2.58 Å away) move about 0.3 Å inwards.", "At a charge of 0 the defect can capture a hole from the valence-band top, which frees 0.94 eV. The atoms then move, by 5.2 amu^½ Å in mass-weighted distance, and give 0.35 eV to phonons, so the emission peaks at 0.59 eV. Of that relaxation, 0.10 eV is the correction for the cell's size, mostly for the ions' polarisation beyond it. The motion and its forces are only those within the cell. By the forces that set off that motion, the phonons' mean energy is 22 meV, and so the Huang–Rhys factor is 16. That makes the band 0.20 eV wide at half its height in the cold, and 0.33 eV at 300 K. The two states' parabolas cross 0.25 eV up, which is the classical barrier to capture without light. Any error in HSE06's gap passes into these energies. Stiff modes rule the phonons' mean energy, so the Huang–Rhys factor is a lower bound. In our tests in GaN, this method's emission peaks were 0.15 to 0.9 eV too low.", "That near the valence-band top, and at so high a charge, (+3/+2) and (+2/+1) may not lie in the gap at all, given the error of the correction for the cell's size.", "The level (+3/+2) lies inside r²SCAN's own valence band, and would leave the gap if it moved with that edge to HSE06's. The level (+2/+1) lies inside r²SCAN's own valence band, and would leave the gap if it moved with that edge to HSE06's. The charges +2 and 0 are stable by 0.05 eV at most, which is within this method's error, so they may not all be stable.", "The remaining notes are on the crystal's structure and ground state.", "Learned potentials relaxed some other structures of this formula and put them higher, and DFT didn't calculate them, so one may still be lower."]}, "run_times": {"this_property": ["Our DFT code, r²SCAN single point (18 atoms, 24 k-points): 9 s on 4 vCPUs (AMD EPYC).", "Our DFT code, r²SCAN single point (18 atoms, 90 k-points): 9 s on 16 vCPUs (AMD EPYC).", "Our DFT code, r²SCAN single point with band energies, 3 runs (18 atoms, 24 k-points): from 9 s (bands at 15 k-points) to 17 s (bands at 58 k-points) on 16 vCPUs (AMD EPYC), summing to 36 s.", "Our DFT code, HSE06 single point with band energies (18 atoms, 30 k-points, bands at 3 k-points): 4.6 min on 32 vCPUs (AMD EPYC).", "Our DFT code, r²SCAN single point with band energies (18 atoms, 36 k-points, bands at 4 k-points): 23 s on 4 vCPUs (AMD EPYC).", "Our DFT code, r²SCAN DFPT Γ-point phonons, permittivity and Born charges with their ground state (18 atoms, 30 k-points, further k-points of its own for the field's response): 2.4 min on 16 vCPUs (AMD EPYC).", "pydefect, finite-size charge corrections, 15 runs: 2 to 4 s each on 4 vCPUs (AMD EPYC), summing to 45 s.", "Its runs, timed or not, include those on the perfect crystal, and any on an element, but not those behind its hull of competing phases."]}}